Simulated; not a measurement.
{"formula": "Ga3AlAs4", "space_group": "P-43m", "property": "a dopant's or impurity's charge states, levels and formation energy", "of": {"defect": "Ba on Al's site"}, "series": ["Guests on Al's site in Ga3AlAs4 (P-43m)", "Ba on Al's site in different crystals"], "results": {"r²SCAN": {"method": {"name": "r²SCAN supercell at one k-point, searched from several starting structures in PBEsol, corrected for its size, and set against HSE06's band edges, with the energies of the states that are stable or nearly so from a larger supercell of 96 atoms at four k-points", "program": "VASP 6.6.1 for the supercells and the alignment of the band edges, and our DFT code for the host's permittivities, gap in HSE06 and competing phases, with our own scripts for the search, the relaxations and the size correction", "known_error": "As it's run here, 23 levels of single acceptors were 0.20 eV from measured ones on average, or 48% of their mean depth, and mostly too deep. It gave no value for 1 more, which may be the harder ones. The tests of the method as it's run here weren't blind: the calculation, and our rules for which values count, were refined after results on those cases had been seen, though nothing was fitted to them. With earlier builds and no larger supercell, a blind test missed our pass mark on 15 acceptors, whose depths were 0.20 eV from measured ones on average (75% of the mean depth), and mostly too large. Formation energies were checked only for 8 interstitial 3d metals in Si, and were 0.43 eV (16%) from measured ones on average, and mostly too low.", "formation_energies": "They are VASP's, all shifted by under 0.01 eV, which is our DFT code's difference from it on single points at a charge of −1, each with its own elements. That is because VASP's PAW files here are lighter."}, "values": {"host_band_gap_in_HSE06_eV": 1.67, "stable_charges": [1, 0, -1], "transition_levels": [{"charges": "+1/0", "above_valence_band_eV": 0.3, "below_conduction_band_eV": 1.37}, {"charges": "0/-1", "above_valence_band_eV": 0.76, "below_conduction_band_eV": 0.91}], "formation_energy_with_fermi_level_at_valence_band_top_eV": {"+2": 3.63, "+1": 3.31, "0": 3.62, "-1": 4.38}, "formation_energy_with_fermi_level_in_mid_gap_eV": 3.54, "growth_for_these_energies": {"favours_the_defect": "most", "chemical_potentials_from_elements_at_0_K_eV": {"Ba": -2.64, "Al": -1.1}, "in_equilibrium_with": ["solid AlAs from the Materials Project", "solid BaAs₃ from the Materials Project", "solid Ba₃Al₃As₅ from the Materials Project"]}, "unpaired_electrons": {"+1": 0, "0": 1, "-1": 0}, "capture_of_a_carrier": {"check_of_the_relaxation_energy": {"method": "r²SCAN in VASP, on its own structures, corrected for each cell's size", "in_the_first_supercell_at_one_k_point_eV": 0.33, "in_96_atoms_with_four_k_points_eV": 0.31}, "charge_before": 0, "captures": "electron", "zero_phonon_line_eV": 0.91, "relaxation_energy_eV": 0.33, "mean_phonon_energy_meV": null, "huang_rhys_factor": null, "classical_barrier_to_nonradiative_capture_eV": null, "emission_peak_if_radiative_eV": 0.58, "emission_width_at_300_K_eV": null}}, "bader_charges": {"method": "Bader's partition of r²SCAN's density in our DFT code, on VASP's structures and spins, in units of e. They are usually much smaller than formal charges.", "by_the_cell's_charge": {"+1": {"guest": 1.27, "atom_that_it_replaces": 2.1, "nearest_neighbours": [{"element": "As", "count": 4, "mean_charge": -0.77, "in_the_perfect_crystal": -1.1}]}, "0": {"guest": 1.29, "atom_that_it_replaces": 2.1, "nearest_neighbours": [{"element": "Ga", "count": 3, "mean_charge": 0.72, "in_the_perfect_crystal": 0.77}, {"element": "As", "count": 4, "mean_charge": -0.86, "in_the_perfect_crystal": -1.1}]}, "−1": {"guest": 1.29, "atom_that_it_replaces": 2.1, "nearest_neighbours": [{"element": "Ga", "count": 2, "mean_charge": 0.67, "in_the_perfect_crystal": 0.77}, {"element": "As", "count": 4, "mean_charge": -0.92, "in_the_perfect_crystal": -1.1}]}}}, "second_code": {"method": "Our DFT code repeated the stable states in r²SCAN as single points on VASP's structures and spins, with its own PAW files and its own energies of the elements. It then searched each for a lower electronic state, with the spin free and the atoms held. The structures, the band edges, any change in a larger supercell and any hydrogen-like estimate are taken from the first calculation, so those aren't checked.", "levels_above_valence_band": {"(+1/0)": {"VASP_eV": 0.3, "dft_eV": 0.3, "difference_as_percent_of_the_gap": 0.1}, "(0/−1)": {"VASP_eV": 0.76, "dft_eV": 0.76, "difference_as_percent_of_the_gap": -0.1}}, "formation_energy_from_the_elements_in_mid_gap": {"VASP_eV": 1.99, "dft_eV": 2.0, "difference_as_percent": 0.2}, "search_by_charge": {"+1": "It found no state more than 0.05 eV lower.", "0": "It found no state more than 0.05 eV lower.", "−1": "It found no state more than 0.05 eV lower."}}, "g0w0": {"method": "Our DFT code ran G₀W₀ from r²SCAN, without spin–orbit coupling, on the host's own cell, with a k-mesh of 3×3×3, and on the defect's closed shells, with the supercell's 48 sites and one k-point. A closed shell's quasiparticle gives the level with the atoms held, and our own code corrects that for the cell's size, taking its charge as a point. VASP's energy of the relaxation that follows is added where an electron leaves, and subtracted where one arrives. A level that takes several electrons at once is the mean of its steps. These levels weren't converged in the cell's size or checked against measurements, and a d or f level can depend strongly on the functional from which G₀W₀ starts.", "host's_gap_eV": 1.77, "levels": {"(+1/0)": {"r²SCAN's_level_as_percent_of_HSE06's_gap": 18, "G₀W₀'s_level_above_its_valence_band_eV": 0.39, "as_percent_of_its_gap": 22, "steps": [{"from_charge": 1, "to_charge": 0, "G₀W₀'s_level_with_the_atoms_held_eV": 0.45, "r²SCAN's_relaxation_energy_eV": 0.13, "change_in_a_larger_supercell_eV": 0.07}]}, "(0/−1)": {"r²SCAN's_level_as_percent_of_HSE06's_gap": 46, "G₀W₀'s_level_above_its_valence_band_eV": 0.79, "as_percent_of_its_gap": 45, "steps": [{"from_charge": -1, "to_charge": 0, "G₀W₀'s_level_with_the_atoms_held_eV": 0.48, "r²SCAN's_relaxation_energy_eV": 0.24, "change_in_a_larger_supercell_eV": 0.07}]}}}}, "HSE06": {"method": {"name": "HSE06 supercell at one k-point, with the atoms relaxed from where r²SCAN left them after a search in PBEsol, and corrected for its size, with r²SCAN's changes of energy in a larger supercell of 96 atoms at four k-points", "program": "Our DFT code, after the semilocal runs in VASP 6.6.1, with our own scripts for the search, the relaxations and the size correction", "known_error": "As it's run here, 22 levels of single acceptors were 0.12 eV from measured ones on average, or 29% of their mean depth. It gave no value for 2 more, which may be the harder ones. The tests of the method as it's run here weren't blind: the calculation, and our rules for which values count, were refined after results on those cases had been seen, though nothing was fitted to them."}, "values": {"host_band_gap_eV": 1.67, "stable_charges": [1, 0, -1], "transition_levels": [{"charges": "+1/0", "above_valence_band_eV": 0.29, "below_conduction_band_eV": 1.38}, {"charges": "0/-1", "above_valence_band_eV": 0.67, "below_conduction_band_eV": 1.0}], "capture_of_a_carrier": {"check_of_the_relaxation_energy": {"method": "r²SCAN in VASP, on its own structures, corrected for each cell's size", "in_the_first_supercell_at_one_k_point_eV": 0.33, "in_96_atoms_with_four_k_points_eV": 0.31}, "charge_before": 0, "captures": "electron", "zero_phonon_line_eV": 1.0, "relaxation_energy_eV": 0.35, "mean_phonon_energy_meV": null, "huang_rhys_factor": null, "classical_barrier_to_nonradiative_capture_eV": null, "emission_peak_if_radiative_eV": 0.65, "emission_width_at_300_K_eV": null}}}, "DD-RSH-CAM": {"method": {"name": "DD-RSH-CAM supercell at one k-point, with the atoms relaxed from where r²SCAN left them after a search in PBEsol, and corrected for its size, with r²SCAN's changes of energy in a larger supercell of 96 atoms at four k-points", "program": "Our DFT code, after the semilocal runs in VASP 6.6.1, with our own scripts for the search, the relaxations and the size correction", "known_error": "As it's run here, 20 levels of single acceptors were 0.53 eV from measured ones on average, or 122% of their mean depth, and mostly too deep. We count that as a miss. It gave no value for 4 more, which may be the harder ones. The tests of the method as it's run here weren't blind: the calculation, and our rules for which values count, were refined after results on those cases had been seen, though nothing was fitted to them."}, "values": {"host_band_gap_eV": 1.89, "stable_charges": [1, 0, -1], "transition_levels": [{"charges": "+1/0", "above_valence_band_eV": 0.34, "below_conduction_band_eV": 1.55}, {"charges": "0/-1", "above_valence_band_eV": 0.75, "below_conduction_band_eV": 1.14}], "capture_of_a_carrier": {"check_of_the_relaxation_energy": {"method": "r²SCAN in VASP, on its own structures, corrected for each cell's size", "in_the_first_supercell_at_one_k_point_eV": 0.33, "in_96_atoms_with_four_k_points_eV": 0.31}, "charge_before": 0, "captures": "electron", "zero_phonon_line_eV": 1.14, "relaxation_energy_eV": 0.35, "mean_phonon_energy_meV": null, "huang_rhys_factor": null, "classical_barrier_to_nonradiative_capture_eV": null, "emission_peak_if_radiative_eV": 0.8, "emission_width_at_300_K_eV": null}}}}, "agreement": "The functionals r²SCAN, HSE06 and DD-RSH-CAM agree that this defect can turn positive (a donor level) or negative (an acceptor level), and that it is stable at a charge of +1, 0 and −1. A level counts here however deep it is, and needn't dope the crystal. Of the levels that can be compared, (0/−1) differs most: r²SCAN, HSE06 and DD-RSH-CAM put it 46%, 40% and 40% of the way up their gaps, and differ by 6% of the gap. These results aren't independent: the hybrids start from r²SCAN's structures and spins, or from each other's, and try no other charge, and r²SCAN takes HSE06's band edges.", "formation_energy_from_the_elements_in_mid_gap": {"about": "The guest comes from its element at 0 K, and any atom that it replaces returns to its own, so no compound limits their chemical potentials. The Fermi level is in the middle of HSE06's gap, and each method has its own lowest charge there. The elements have r²SCAN's structures and magnetic orders in each method, but for weak moments and moves worth under 0.05 eV, and any change that r²SCAN found in a larger supercell is added in each. Unless it's noted otherwise, the r²SCAN and rev-vdW-DF2 values are VASP's, shifted by our DFT code's difference from it on single points in r²SCAN. The HSE06 value comes from the same code and supercells as its levels, with no dispersion forces. The rev-vdW-DF2 value comes from single points in VASP on r²SCAN's structures and spins, at each charge within 0.5 eV of the lowest in r²SCAN. HSE06's and rev-vdW-DF2's formation energies haven't been checked against measurements.", "r²SCAN": {"program": "VASP, shifted towards our DFT code", "charge": -1, "energy_eV": 2.0}, "HSE06": {"program": "our DFT code", "charge": -1, "energy_eV": 2.16, "by_charge_with_fermi_level_at_valence_band_top_eV": {"+1": 2.03, "0": 2.32, "−1": 2.99}}, "rev-vdW-DF2": {"program": "VASP, shifted towards our DFT code", "charge": -1, "energy_eV": 1.92}, "agreement": {"on_the_sign": "they agree", "spread_eV": 0.24, "spread_as_percent_of_the_mean_size": 12}}, "explaining_quantities": {"about": "These are for the first supercell, and the charges that came out stable, except those whose energy is only an estimate. Each functional relaxes from the last one's structure, and stops once it's predicted to gain under 8 meV more (16 in r²SCAN, after its first step), so distances may be a few hundredths of an Å off its own minimum, or still the last one's. One k-point can split bonds that should be equal, by as much as 6% for a soft centre in a narrow gap, and so a splitting of that size doesn't show a real distortion. A guest's move off its site may be false too. Orbitals are Kohn–Sham ones at the supercell's one k-point, which misses the band edges, and count from that functional's own valence-band top with no correction for the cell's charge, so they aren't transition levels. The nearest atoms needn't all be bonded.", "host_band_edges_on_r²SCAN's_structure_with_the_mean_potentials_aligned": {"r²SCAN": {"valence_band_top_eV": 0.0, "conduction_band_bottom_eV": 1.28}, "HSE06": {"valence_band_top_eV": -0.18, "conduction_band_bottom_eV": 1.49}}, "host_static_permittivity_in_r²SCAN_principal_values": [12.6, 12.6, 12.6], "r²SCAN": {"moments_and_shares": "within VASP's atomic spheres", "nearest_atoms_of_the_replaced_atom_Å": {"As": [2.45, 2.45, 2.45, 2.45]}, "by_charge": {"+1": {"nearest_atoms_Å": {"As": [2.86, 2.87, 3.15, 3.15], "Ga": [3.54, 3.54, 3.54, 3.55]}, "guest_off_its_site_Å": 1.05, "largest_move_of_a_host_atom_Å": 0.89, "the_cell's_moment_μB": 0, "highest_filled_orbital": {"eV": -0.38, "percent_on_the_guest": 3}, "lowest_empty_orbital": {"eV": 0.21, "percent_on_the_guest": 8}}, "0": {"nearest_atoms_Å": {"As": [2.94, 2.94, 3.11, 3.13], "Ga": [3.55, 3.57, 3.58, 3.62]}, "guest_off_its_site_Å": 0.96, "largest_move_of_a_host_atom_Å": 0.96, "the_cell's_moment_μB": 1, "moment_on_the_guest_μB": 0.04, "highest_filled_orbital": {"eV": 0.12, "percent_on_the_guest": 6}, "lowest_empty_orbital": {"eV": 0.66, "percent_on_the_guest": 8}}, "-1": {"nearest_atoms_Å": {"As": [2.96, 3.0, 3.02, 3.04], "Ga": [3.51, 3.6, 3.69]}, "guest_off_its_site_Å": 0.77, "largest_move_of_a_host_atom_Å": 1.3, "the_cell's_moment_μB": 0, "highest_filled_orbital": {"eV": 0.24, "percent_on_the_guest": 6}, "lowest_empty_orbital": {"eV": 1.86, "percent_on_the_guest": 2}}}}, "HSE06": {"moments_and_shares": "Hirshfeld's and Voronoi's, in our DFT code", "nearest_atoms_of_the_replaced_atom_Å": {"As": [2.45, 2.45, 2.45, 2.45]}, "by_charge": {"+1": {"nearest_atoms_Å": {"As": [2.91, 2.91, 3.08, 3.1], "Ga": [3.56, 3.56, 3.57, 3.58]}, "guest_off_its_site_Å": 1.01, "largest_move_of_a_host_atom_Å": 0.91, "the_cell's_moment_μB": 0, "highest_filled_orbital": {"eV": -0.51, "percent_on_the_guest": 5}, "lowest_empty_orbital": {"eV": 0.7, "percent_on_the_guest": 7}}, "0": {"nearest_atoms_Å": {"As": [2.93, 2.94, 3.07, 3.1], "Ga": [3.55, 3.57, 3.59, 3.63]}, "guest_off_its_site_Å": 0.94, "largest_move_of_a_host_atom_Å": 0.95, "the_cell's_moment_μB": 1, "moment_on_the_guest_μB": 0.07, "highest_filled_orbital": {"eV": 0.05, "percent_on_the_guest": 6}, "lowest_empty_orbital": {"eV": 0.94, "percent_on_the_guest": 6}}, "-1": {"nearest_atoms_Å": {"As": [2.98, 3.0, 3.0, 3.05], "Ga": [3.48, 3.57, 3.64]}, "guest_off_its_site_Å": 0.79, "largest_move_of_a_host_atom_Å": 1.31, "the_cell's_moment_μB": 0, "highest_filled_orbital": {"eV": 0.16, "percent_on_the_guest": 6}, "lowest_empty_orbital": {"eV": 2.21, "percent_on_the_guest": 3}}}}, "DD-RSH-CAM": {"moments_and_shares": "Hirshfeld's and Voronoi's, in our DFT code", "nearest_atoms_of_the_replaced_atom_Å": {"As": [2.45, 2.45, 2.45, 2.45]}, "by_charge": {"+1": {"nearest_atoms_Å": {"As": [2.9, 2.9, 3.08, 3.1], "Ga": [3.54, 3.55, 3.55, 3.56]}, "guest_off_its_site_Å": 1.04, "largest_move_of_a_host_atom_Å": 0.92, "the_cell's_moment_μB": 0, "highest_filled_orbital": {"eV": -0.49, "percent_on_the_guest": 5}, "lowest_empty_orbital": {"eV": 0.76, "percent_on_the_guest": 7}}, "0": {"nearest_atoms_Å": {"As": [2.94, 2.94, 3.07, 3.1], "Ga": [3.55, 3.56, 3.58, 3.62]}, "guest_off_its_site_Å": 0.96, "largest_move_of_a_host_atom_Å": 0.97, "the_cell's_moment_μB": 1, "moment_on_the_guest_μB": 0.07, "highest_filled_orbital": {"eV": 0.08, "percent_on_the_guest": 5}, "lowest_empty_orbital": {"eV": 1.06, "percent_on_the_guest": 6}}, "-1": {"nearest_atoms_Å": {"As": [2.98, 3.0, 3.01, 3.04], "Ga": [3.48, 3.57, 3.64]}, "guest_off_its_site_Å": 0.8, "largest_move_of_a_host_atom_Å": 1.34, "the_cell's_moment_μB": 0, "highest_filled_orbital": {"eV": 0.18, "percent_on_the_guest": 6}, "lowest_empty_orbital": {"eV": 2.26, "percent_on_the_guest": 3}}}}}, "structure": {"host": {"relaxed_in": "r²SCAN", "relaxed_by": "our DFT code", "cell": {"a": 5.671}, "sites": [["Ga", "3c", 0, 0.5, 0.5], ["Al", "1a", 0, 0, 0], ["As", "4e", 0.2498, 0.2498, 0.2498]], "starting_structure": "an ordered model of a disordered alloy, made by putting other elements into a structure from the Materials Project or the Crystallography Open Database and relaxing it with the learned potential PET-OMat"}, "defect_in_r²SCAN": {"supercell_vectors_Å": [[-5.671, -5.671, 5.671], [-5.671, 5.671, 5.671], [-5.671, 0.0, -11.342]], "the_16_nearest_atoms_from_the_guest_by_charge_Å": {"+1": [["As", -0.79, 1.94, -1.95], ["As", -0.7, -1.98, 1.95], ["As", 2.47, 1.35, 1.42], ["As", 2.46, -1.46, -1.34], ["Ga", -1.87, -0.04, -3.0], ["Ga", -1.86, -0.05, 3.01], ["Ga", -1.9, 2.99, 0.02], ["Ga", -1.85, -3.03, 0.01], ["As", -3.14, 1.36, 1.4], ["As", -3.14, -1.44, -1.39], ["Ga", 1.14, 2.79, 2.83], ["Ga", 1.16, -2.86, -2.8], ["Ga", 1.18, 2.92, -2.94], ["Ga", 1.23, -3.02, 2.99], ["As", -0.37, 4.21, 1.47], ["As", -0.33, 1.38, 4.24]], "0": [["As", -0.88, -2.02, 1.95], ["As", -0.96, 1.93, -2.0], ["As", 2.4, 1.35, 1.43], ["As", 2.38, -1.51, -1.37], ["Ga", -1.99, 2.94, 0.0], ["Ga", -1.98, -0.09, 2.96], ["Ga", -1.97, -0.06, -2.99], ["Ga", -1.96, -3.04, 0.01], ["As", -3.26, 1.33, 1.38], ["As", -3.25, -1.47, -1.41], ["Ga", 1.04, 2.77, 2.83], ["Ga", 1.04, -2.89, -2.82], ["Ga", 1.04, 2.88, -2.93], ["Ga", 1.06, -3.03, 2.96], ["As", -0.45, 1.35, 4.21], ["As", -0.47, 4.18, 1.45]], "-1": [["As", 1.88, 0.96, 2.08], ["As", 1.81, -2.16, -1.03], ["As", -1.89, 1.6, -1.73], ["As", -1.14, -2.07, 1.91], ["Ga", 0.27, 2.42, -2.52], ["Ga", -2.65, 2.39, 0.44], ["Ga", -2.65, -0.58, -2.51], ["Ga", 3.16, 2.28, 0.52], ["Ga", 3.15, -0.66, -2.37], ["Ga", 0.34, 2.29, 3.33], ["As", 1.68, 3.67, -0.94], ["As", 1.69, 0.81, -3.74], ["Ga", -2.55, -0.67, 3.26], ["Ga", 0.35, -3.47, -2.42], ["As", -1.08, 3.67, 1.83], ["Ga", -2.55, -3.44, 0.52]]}}}, "notes": {"on all the methods": ["Charges from +3 to −1 were calculated, in a supercell of 48 atoms whose images lie 9.8 Å apart. There, at one mean-value k-point, away from Γ, VASP relaxed 70 defect structures with PBEsol, and then, with r²SCAN, the best at each charge that the defect held. A relaxation stops, often at its first step in the second functional, once it is predicted to gain under 4 meV more in the first or 8 meV in the second (16 after its first step), and that gain is counted. One that runs out of steps may have up to 50 meV left. The size correction (after Kumagai and Oba) uses a static permittivity of 12.6. Of the structures in PBEsol, 48 began from random distortions, at charges of +2, +1, 0 and −1. Where PBEsol left other forms near the best there, the lowest few were relaxed in r²SCAN too. Last, three in PBEsol began from the best structure of a nearby charge. That stage found no clearly lower state that is counted. Since the first supercell's size can decide between close structures, three more of them, at a charge of −1, were relaxed in r²SCAN in a larger one too. No clearly lower state came of that.", "This Ba has no valence electron left to give once the defect's charge is −1, so at +1 the further holes are on the host's atoms.", "Only the nearest neighbours are listed, so longer bonds may be left out.", "Every value leaves out spin–orbit coupling, which in r²SCAN narrows the host's gap by 0.10 eV (8%).", "The host was relaxed with its symmetry kept. On a coarser k-mesh that both codes took, VASP's gap with the supercell's PAW files differs from our DFT code's in HSE06 by −0.017 eV (−1.0%), and in DD-RSH-CAM by −0.084 eV (−4.5%). The conduction-band bottom is set by our DFT code's gap, so depths below it from VASP's cells would change by as much against VASP's own.", "DD-RSH-CAM's share of exact exchange comes from the electronic permittivity in r²SCAN, and wasn't made self-consistent. Fitted to the screening in the random-phase approximation on r²SCAN's bands, its inverse range is 1.20 Å⁻¹.", "The search can still miss a lower structure. In 91 settled defects of a random sample, twelve further random starting structures at each charge that they held lowered the least energy at some Fermi level by over 0.1 eV in 11, in r²SCAN's first supercell. The median of those falls was 0.4 eV (17% of the gap), and the largest 1.9 eV. Counting unstable charges too, 27 of 424 states fell by over 0.1 eV. This record's values include no such further random structures.", "To scale any error here, 0.1 eV is 6% of this crystal's gap in HSE06. The tests and other runs of ours that the methods' notes cite mostly used earlier builds of the programs."], "on r²SCAN": ["Aligned by the mean electrostatic potential, HSE06's valence-band top lies 0.18 eV below r²SCAN's, and its conduction-band bottom 0.21 eV above r²SCAN's, whose gap is 1.28 eV with the supercell's settings. Unless it is said below, a deep level stays put while those edges move, so its depth changes by that edge's shift.", "With r²SCAN, VASP also relaxed the states that are stable or nearly so in a larger supercell, of 96 atoms whose images lie 13.9 Å apart, and corrected them likewise. That changed their energies by −0.04 eV at +1, +0.02 eV at 0, 0.00 eV at 0 with the hole trapped and +0.09 eV at −1. In that cell they and the perfect crystal were last relaxed with four k-points in place of one, which by itself changed their energies by up to 0.17 eV, except that a state with a trapped or a widely spread carrier kept one, and takes that change from a state without it. The results include those changes, while the structures and the relaxation that follows a capture are the first cell's. Any other charge takes the change of the nearest one that was repeated without a trapped carrier. Counting from the valence-band top, the first cell alone gave (+1/0) at 0.23 eV; (0/−1) at 0.69 eV.", "At a charge of −1, it has 4 As at 2.96 to 3.04 Å and 2 Ga at 3.51 to 3.60 Å, where Al had 4 As at 2.45 Å, and lies 0.8 Å off the site, and one As atom has moved 1.3 Å away from the defect's site. At a charge of 0, with one unpaired electron and 65% of the atoms' spin on two As, it has 4 As at 2.94 to 3.13 Å and 3 Ga at 3.55 to 3.58 Å, where Al had 4 As at 2.45 Å, and lies 1.0 Å off the site, and 2 As atoms have moved 0.9 to 1.0 Å away from the defect's site. At a charge of +1, it has 4 As at 2.86 to 3.15 Å, where Al had 4 As at 2.45 Å, and lies 1.1 Å off the site, and 2 As atoms have moved 0.8 to 0.9 Å away from the defect's site.", "These energies put the crystal 3 meV per atom above its competing phases of other formulas, which is within the functional's error, so it is taken as level with them, which narrows the chemical potentials' range or fixes them.", "At a charge of 0 the defect can capture an electron from the conduction-band bottom, which frees 0.91 eV. The atoms then move, by 10.6 amu^½ Å in mass-weighted distance, and give 0.33 eV to phonons, so the emission peaks at 0.58 eV. Of that relaxation, 0.05 eV is the correction for the cell's size, mostly for the ions' polarisation beyond it. The motion and its forces are only those within the cell. Any error in HSE06's gap passes into these energies. So this capture's relaxation probably includes a step from one well to another, which one pair of parabolas doesn't describe, and no phonon energy, Huang–Rhys factor, barrier or width is given. In our tests of an earlier version of this method in GaN, emission peaks were 0.15 to 0.9 eV too low, or 4 to 26% of its gap.", "With the Fermi level at the valence-band top, the formation energy is 4.49 eV at a charge of +3. By these runs that charge is never stable, and in a larger cell the defect may not keep it.", "The supercell's shape and volume were held, and the strain around this Ba reaches its images, so the formation energies may be too high or too low.", "The chemical potentials rest on energies at 0 K in r²SCAN, by our DFT code, of the elements, the host and any competing phases, each relaxed within its symmetry and searched for lower magnetic states in small cells. Those phases were picked from lists of known and predicted crystals by earlier calculations and learned potentials' estimates, so one may have been missed. Unmeasured cells that seem to be only the host with a little of the guest weren't counted."], "on HSE06": ["Our DFT code then relaxed the perfect cell and six of the defect's structures in HSE06, on the same lattice. The perfect cell's atoms hardly moved. The valence-band top and the gap of 1.67 eV are HSE06's by our DFT code for the crystal's own cell, whose atoms were relaxed likewise, but on a k-mesh and with its symmetry kept. That hardly changed the gap.", "At each structure's end our DFT code searched for a lower electronic state, with the net spin free. The atoms were held in that search, so it can miss a state that is lower only once they have moved. At a charge of +1 the state that counts is that search's, with opposed moments and no net spin, and lies 0.07 eV below the state with no net spin from which the search began, which is part of its gain on relaxing.", "With r²SCAN, VASP also relaxed the states that are stable or nearly so in a larger supercell, of 96 atoms whose images lie 13.9 Å apart, and corrected them likewise. That changed their energies by −0.04 eV at +1, +0.02 eV at 0 and +0.09 eV at −1. In that cell they and the perfect crystal were last relaxed with four k-points in place of one, which by itself changed their energies by up to 0.17 eV, except that a state with a trapped or a widely spread carrier kept one, and takes that change from a state without it. HSE06 wasn't run in that cell, and its energies at those charges are given the same changes. Any other charge takes the change of the nearest one that was repeated without a trapped carrier. Where its own hole is spread and not trapped, that state takes the change of the one without it.", "As the Fermi level rises through the gap, the defect's charge goes from +1 to 0, then −1. (+1/0) lies 0.29 eV above the valence-band top and 1.38 eV below the conduction-band bottom. (0/−1) lies 0.67 eV above the valence-band top and 1.00 eV below the conduction-band bottom.", "Counting from the valence-band top, the study from r²SCAN's energies, in the same gap, has (+1/0) at 0.30 eV; (0/−1) at 0.76 eV.", "At a charge of −1, it has 4 As at 2.98 to 3.05 Å and 2 Ga at 3.48 to 3.57 Å, where Al had 4 As at 2.45 Å, and lies 0.8 Å off the site, and one As atom has moved 1.3 Å away from the defect's site. At a charge of 0, with one unpaired electron and 59% of the atoms' spin on two As, it has 4 As at 2.93 to 3.10 Å and 2 Ga at 3.56 Å, where Al had 4 As at 2.45 Å, and lies 0.9 Å off the site, and 2 As atoms have moved 0.8 to 1.0 Å away from the defect's site. At a charge of +1, it has 4 As at 2.91 to 3.10 Å, where Al had 4 As at 2.45 Å, and lies 1.0 Å off the site, and 2 As atoms have moved 0.9 Å away from the defect's site.", "The defect's own relaxation in HSE06 gained 0.07 eV at +3, 0.02 eV at +2, 0.09 eV at +1, 0.01 eV at 0 and 0.01 eV at −1.", "At a charge of 0 the defect can capture an electron from the conduction-band bottom, which frees 1.00 eV. The atoms then move, by 10.6 amu^½ Å in mass-weighted distance, and give 0.35 eV to phonons, so the emission peaks at 0.65 eV. Of that relaxation, 0.05 eV is the correction for the cell's size, mostly for the ions' polarisation beyond it. The motion and its forces are only those within the cell. Any error in HSE06's gap passes into these energies. So this capture's relaxation probably includes a step from one well to another, which one pair of parabolas doesn't describe, and no phonon energy, Huang–Rhys factor, barrier or width is given. This hybrid's light, as it's calculated here, wasn't checked against measurement.", "The search can miss holes that are trapped on separate anions, and the hybrid was given a further start for them only where its notes say so, on one choice of atoms. So a state with several holes may lie lower than any here, by some tenths of an eV or more, which would move or add levels on the valence band's side."], "on DD-RSH-CAM": ["Our DFT code then relaxed the perfect cell and six of the defect's structures in DD-RSH-CAM, on the same lattice. The perfect cell's atoms moved by up to 0.01 Å, which gained 0.01 eV, and the defect's structures were given the same moves beforehand. The valence-band top and the gap of 1.89 eV are DD-RSH-CAM's by our DFT code for the crystal's own cell, whose atoms were relaxed likewise, but on a k-mesh and with its symmetry kept. That widened the gap by 0.01 eV. DD-RSH-CAM's share of exact exchange falls from 100% at short range to 9% at long range, which is the inverse of the crystal's electronic permittivity, and is half way between at 0.4 Å.", "At each structure's end our DFT code searched for a lower electronic state, with the net spin free. The atoms were held in that search, so it can miss a state that is lower only once they have moved. At a charge of +1 the state that counts is that search's, with opposed moments and no net spin, and lies 0.03 eV below the state with no net spin from which the search began, which is part of its gain on relaxing.", "With r²SCAN, VASP also relaxed the states that are stable or nearly so in a larger supercell, of 96 atoms whose images lie 13.9 Å apart, and corrected them likewise. That changed their energies by −0.04 eV at +1, +0.02 eV at 0 and +0.09 eV at −1. In that cell they and the perfect crystal were last relaxed with four k-points in place of one, which by itself changed their energies by up to 0.17 eV, except that a state with a trapped or a widely spread carrier kept one, and takes that change from a state without it. DD-RSH-CAM wasn't run in that cell, and its energies at those charges are given the same changes. Any other charge takes the change of the nearest one that was repeated without a trapped carrier. Where its own hole is spread and not trapped, that state takes the change of the one without it.", "As the Fermi level rises through the gap, the defect's charge goes from +1 to 0, then −1. (+1/0) lies 0.34 eV above the valence-band top and 1.55 eV below the conduction-band bottom. (0/−1) lies 0.75 eV above the valence-band top and 1.14 eV below the conduction-band bottom.", "Counting from the valence-band top, the study from r²SCAN's energies, in HSE06's gap of 1.7 eV, has (+1/0) at 0.30 eV; (0/−1) at 0.76 eV. That puts (+1/0) 1.37 eV and (0/−1) 0.91 eV below HSE06's conduction-band bottom.", "At a charge of −1, it has 4 As at 2.98 to 3.04 Å and 2 Ga at 3.48 to 3.57 Å, where Al had 4 As at 2.45 Å, and lies 0.8 Å off the site, and one As atom has moved 1.3 Å away from the defect's site. At a charge of 0, with one unpaired electron and 59% of the atoms' spin on two As, it has 4 As at 2.94 to 3.10 Å and 3 Ga at 3.55 to 3.58 Å, where Al had 4 As at 2.45 Å, and lies 1.0 Å off the site, and 2 As atoms have moved 0.9 to 1.0 Å away from the defect's site. At a charge of +1, it has 4 As at 2.90 to 3.10 Å, where Al had 4 As at 2.45 Å, and lies 1.0 Å off the site, and 2 As atoms have moved 0.9 Å away from the defect's site.", "The defect's own relaxation in DD-RSH-CAM gained 0.07 eV at +3, 0.03 eV at +2, 0.06 eV at +1, 0.02 eV at 0 and 0.01 eV at −1.", "At a charge of 0 the defect can capture an electron from the conduction-band bottom, which frees 1.14 eV. The atoms then move, by 10.9 amu^½ Å in mass-weighted distance, and give 0.35 eV to phonons, so the emission peaks at 0.80 eV. Of that relaxation, 0.05 eV is the correction for the cell's size, mostly for the ions' polarisation beyond it. The motion and its forces are only those within the cell. Any error in DD-RSH-CAM's gap passes into these energies. So this capture's relaxation probably includes a step from one well to another, which one pair of parabolas doesn't describe, and no phonon energy, Huang–Rhys factor, barrier or width is given. This hybrid's light, as it's calculated here, wasn't checked against measurement.", "The search can miss holes that are trapped on separate anions, and the hybrid was given a further start for them only where its notes say so, on one choice of atoms. So a state with several holes may lie lower than any here, by some tenths of an eV or more, which would move or add levels on the valence band's side."]}, "run_times": ["HSE06 single point, with a search for lower states, in our DFT code, 2 runs (48 atoms): 54 to 113 s each on 8 vCPUs (AMD EPYC).", "HSE06 relaxation, with a search for lower states, in our DFT code, 8 runs (48 atoms): 70 to 698 s each on 8 vCPUs (AMD EPYC, Intel Xeon).", "HSE06 band edges of the host in our DFT code (8 atoms): 5 s on 16 vCPUs (AMD EPYC).", "HSE06 relaxation of the host's own cell in our DFT code (8 atoms): 14 s on 8 vCPUs (AMD EPYC).", "HSE06 band edges of the host in our DFT code (8 atoms): 12 s on 8 vCPUs (AMD EPYC).", "DD-RSH-CAM single point, with a search for lower states, in our DFT code, 2 runs (48 atoms): 141 to 177 s each on 8 vCPUs (AMD EPYC, Intel Xeon).", "DD-RSH-CAM relaxation, with a search for lower states, in our DFT code, 8 runs (48 atoms): 105 to 774 s each on 8 vCPUs (AMD EPYC, Intel Xeon).", "DD-RSH-CAM band edges of the host in our DFT code (8 atoms): 8 s on 16 vCPUs (AMD EPYC).", "DD-RSH-CAM relaxation of the host's own cell in our DFT code (8 atoms): 29 s on 8 vCPUs (Intel Xeon).", "DD-RSH-CAM band edges of the host in our DFT code (8 atoms): 76 s on 8 vCPUs (Intel Xeon).", "HSE06 single point of a reference in our DFT code, 2 runs (1 atoms): 9 to 11 s each on 8 vCPUs (AMD EPYC).", "r²SCAN single point, with a search for lower states, in our DFT code, 4 runs (48 atoms): 27 to 178 s each on 8 vCPUs (AMD EPYC, Intel Xeon).", "r²SCAN single point of a reference in our DFT code, 2 runs (1 atoms): 2 to 6 s each on 8 vCPUs (AMD EPYC, Intel Xeon).", "G₀W₀ of the host in our DFT code (8 atoms): 9 s on 16 vCPUs (AMD EPYC).", "G₀W₀ of a doped supercell in our DFT code, 2 runs (48 atoms): 50 to 444 s each on 16 vCPUs (AMD EPYC, Intel Xeon)."]}